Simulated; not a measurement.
{"film": "amorphous In–Ga oxide (In:Ga = 1:1)", "defect": "an added water molecule", "series": "Water molecules in amorphous In–Ga oxide (In:Ga = 1:1), from site to site", "method": "Plane-wave PAW DFT in our DFT code, at the one k-point (¼, ¼, ¼) and at the film's own fixed lattice. r²SCAN found the structures, with the middle of a smooth cutoff at 330 eV in the searches and then at 540 eV. HSE06, DD-PBE0 and HISS are single points at those structures, at 510 eV. DD-PBE0 has 1/ε∞ = 0.275 of exact exchange, by the film's calculated ε∞, and HISS is a double range-separated hybrid. An even number of electrons was relaxed without spin, and then tested for a lower magnetic state in r²SCAN, but not in the hybrids. \"HSE06, relaxed\" is no single point, but has each structure converged again in HSE06. At each charge DFT relaxed starting structures about the site. Where a first round of those gave a form of the wanted sort, with an even number of electrons, a learned potential proposed more. The lowest form of that sort was taken, which needn't be the lowest in the cell. Where hops were searched, it then settled, step by step, into any lower minimum that it reaches with its charge kept, either over less than 0.2 eV or, if that minimum is no hop away, by a way no higher than its lowest hop. The film wasn't annealed about it. Only the neutral molecule was searched, whole or split into two hydroxyls. For those, each H in turn was also tried on every O within 6 Å of the chosen one, so they needn't be neighbours. The first starts lay within about 3.5 Å of the chosen O, and were followed wherever they relaxed to. No dispersion correction was added, which would lower a molecule's energy in the film. Its turning and rattling are treated as harmonic vibrations, which is crude in a wide void. A formation energy counts from the free molecule at rest. The edges are from a 2×2×2 mesh through Γ. Electrons that spread over more than a quarter of the atoms are the band's, and give no value. Atoms' charges and spins, lengths and harmonic wavenumbers are r²SCAN's, the last with all but the defect's own atoms held. A free energy adds the ideal gases, those atoms' modes and an O₂'s spin states, less the chosen O's three modes for each O of the film that those atoms include or replace, and no other change in the film's vibrations or edges. To see whether the glass itself had relaxed, each of r²SCAN's forms was undone and relaxed, which can miss a gain. A form one hop away wasn't, and may include one. It's the end of a hop that was recorded, and others may end lower. In, Ga and Zn count as bonded to O, F or N within 2.65, 2.35 and 2.5 Å, and to Cl within 0.35 more. Two anions are bonded within 2.1 Å, or 2.3 with Cl. A metal's count of O leaves out an added O₂. Its bond to O is broken or made if it passes that length by 0.15 Å on both sides. Coordinates are in Å from the middle of the defect's anions, or from the O that has most of a lone hole, as are a form's distances to the chosen site and to other forms. The film's change leaves out any atom that is added or taken out, with its bonds.", "film's_making": "The film is modelled by 8 cubic, periodic and stoichiometric cells of 180 atoms, with no surface and no hydrogen of their own. A learned potential cooled each from a melt, at 10 K/ps from 1,900 to 700 K, at no pressure. r²SCAN relaxed the cells to zero pressure, though a cube keeps a shear stress of about 1 GPa, and aged them: it put a vacancy (neutral, and +2) or a proton at each O, or a hydride beside each metal atom, relaxed, undid that and relaxed again, and kept any form that was over 0.04 eV lower with no O–O or metal–metal bond. A wider search can still find lower ones. A sputtered or ALD film isn't made so, and its structure may differ.", "known_errors": "At 30 sites of ten such defects in three compositions, r²SCAN's search was repeated with up to twice the starts and other random shakes. Of their 55 forms, 51 kept their energy within 0.05 eV. The other four differed by 0.3 to 0.5 eV (20 to 35% of r²SCAN's mean gap), two each way, so a search can miss a lower form. In cells four times as large, relaxed again in r²SCAN at the lower cutoff and with no new search, 55 formation energies moved by 0.13 eV, and 39 levels by 0.12 (root mean squares; both about 9% of that gap). Those of charged added O, of two holes and of two trapped electrons moved by up to 0.5. At the same structures, 16 r²SCAN levels differed in VASP by 0.04 eV, and 47 formation energies by 0.08 (root mean squares; 3 and 6% of that gap).", "lab_check": "No energy or level of this defect in an amorphous film was compared with a measurement, so those and their trends with composition are unchecked. In crystals, the enthalpies of making Zn(OH)₂, GaOOH and In(OH)₃ from their metals' oxides and water vapour were compared with measured ones, at 298 K and with r²SCAN's harmonic modes. HSE06's were 20% off (0.14 eV for each H₂O; a root mean square), within our bar of 0.2 eV, DD-PBE0's 19%, HISS's 18% and r²SCAN's 6%. HSE06's changes between metals were off by 97% of the measured changes (0.2 eV), which misses our bar of 50%, mostly as it binds GaOOH's water too weakly. The other hybrids' were about as far off, and r²SCAN's by 25%.", "cell": {"atoms": "In36 Ga36 O108", "side_Å": 13.21, "film's_density_g/cm³": 6.02}, "site": "cell 5, site 128, an O that was chosen beside its cell's widest void", "cell's_gap_eV": {"r²SCAN": 1.53, "HSE06": 2.55, "DD-PBE0": 3.49, "HISS": 3.51, "HSE06, relaxed": 2.64}, "charges": [{"charge": "0", "starting_structures": "191", "it_is": "two hydroxyls", "its_anions": [{"atom": "O", "its_metals_(and_how_many_O_each_has)": "In at 2.13 Å (5 O), In at 2.21 Å (6 O)", "Bader_charge_e": -1.28}, {"atom": "O", "its_metals_(and_how_many_O_each_has)": "In at 2.13 Å (6 O), In at 2.14 Å (6 O)", "Bader_charge_e": -1.26}], "hydrogen": [{"nearest_O_Å": 0.969, "next_O_Å": 1.95, "between_those_O_Å": 2.85, "nearest_O's_metals": "In at 2.13 Å (6 O), In at 2.14 Å (6 O)", "other_H_Å": 3.076, "Bader_charge_e": 0.6}, {"nearest_O_Å": 0.994, "next_O_Å": 1.79, "between_those_O_Å": 2.74, "nearest_O's_metals": "In at 2.13 Å (5 O), In at 2.21 Å (6 O)", "other_H_Å": 3.076, "Bader_charge_e": 0.62}], "from_the_chosen_site_Å": 2.44, "film's_change": {"furthest_move": "O by 1.32 Å", "move_over_0.5_Å": "5 O and 1 In", "bonds_broken": "1 In–O", "bonds_made": "2 In–O and 2 Ga–O"}, "atoms_within_3.5_Å_xyz": "H 0.60 1.08 0.80; O 0.30 -0.95 -1.14; O -0.30 0.95 1.14; In -1.87 0.17 -0.09; H 0.58 -0.38 -1.91; O 0.64 -1.80 1.54; In 2.10 -1.26 -0.06; O -1.27 1.30 -1.94; O 2.50 0.67 0.72; In -0.40 -0.27 2.89; O -2.41 -0.26 1.96; O -2.44 -0.88 -1.84; O 1.19 2.87 -0.95; O -2.55 -2.29 0.27; In -0.85 -2.47 -2.25; Ga 2.79 1.99 -0.55; Ga -0.20 2.70 -2.21", "its_own_atoms'_wavenumbers_cm⁻¹": [3647, 3190, 1206, 903, 838, 674, 476, 444, 396, 326, 257, 210], "formation_energy_eV": {"r²SCAN": -1.05, "HSE06": -0.68, "DD-PBE0": -0.71, "HISS": -0.76, "HSE06, relaxed": -0.68}, "to_add_for_a_free_energy_eV": {"against": "0.01 bar of H₂O"}, "lowest_form_of_the_other_sort": {"it_is": "a whole molecule", "its_anions": [{"atom": "O", "its_metals_(and_how_many_O_each_has)": "In at 2.28 Å (6 O), In at 2.40 Å (7 O)", "Bader_charge_e": -1.31}], "hydrogen": [{"nearest_O_Å": 1.006, "next_O_Å": 1.55, "between_those_O_Å": 2.55, "nearest_O's_metals": "In at 2.28 Å (6 O), In at 2.40 Å (7 O)", "other_H_Å": 1.623, "Bader_charge_e": 0.64}, {"nearest_O_Å": 1.025, "next_O_Å": 1.49, "between_those_O_Å": 2.51, "nearest_O's_metals": "In at 2.28 Å (6 O), In at 2.40 Å (7 O)", "other_H_Å": 1.623, "Bader_charge_e": 0.64}], "from_the_chosen_site_Å": 1.71, "film's_change": {"furthest_move": "O by 1.20 Å", "move_over_0.5_Å": "4 O", "bonds_broken": "1 In–O", "bonds_made": "2 Ga–O"}, "its_own_atoms'_wavenumbers_cm⁻¹": [2910, 2545, 1674, 1098, 996, 942, 423, 330, 248], "formation_energy_eV": {"r²SCAN": -0.52, "HSE06": -0.13, "DD-PBE0": -0.15, "HISS": -0.12, "HSE06, relaxed": -0.13}, "to_add_for_a_free_energy_eV": {"against": "0.01 bar of H₂O"}}}], "two_hydroxyls_over_the_whole_molecule_eV": {"r²SCAN": -0.53, "HSE06": -0.55, "DD-PBE0": -0.57, "HISS": -0.64, "HSE06, relaxed": -0.55}, "note_on_the_runs": "A run of rough relaxations has up to four, with the time of all and the steps of the longest.", "run_times": ["rough r²SCAN relaxations of a search, in our DFT code, 54 runs (180 to 183 atoms): 188 to 4,447 s each on 4 vCPUs (AMD EPYC, Intel Xeon).", "relaxations with a learned potential, and not DFT (183 atoms): 9 s on one shared H100.", "r²SCAN relaxation and single point, in our DFT code, 5 runs (180 to 183 atoms): 215 to 677 s each on 8 vCPUs (AMD EPYC, Intel Xeon).", "single points in HSE06, DD-PBE0, HISS, with the search for lower states, in our DFT code, 2 runs (183 atoms): 44 to 66 s each on one H100.", "HSE06 relaxation and single point, in our DFT code, 2 runs (183 atoms): 29 to 32 s each on one H100.", "r²SCAN force constants by finite differences, in our DFT code, 3 runs (180 to 183 atoms): 242 to 1,008 s each on 8 vCPUs (AMD EPYC).", "the molecule H₂O in each method, with its modes, in our DFT code (3 atoms): 227 s on 8 vCPUs (AMD EPYC).", "rough r²SCAN relaxations of a search, in our DFT code (180 atoms): 52 s on 8 vCPUs (AMD EPYC).", "single points in HSE06, DD-PBE0, HISS, with the search for lower states, in our DFT code (180 atoms): 41 s on one H200.", "HSE06 relaxation and single point, in our DFT code (180 atoms): 33 s on one H200.", "single points in r²SCAN, HSE06, DD-PBE0, HISS, with the search for lower states, in our DFT code (180 atoms): 144 s on one H200.", "single points in HSE06, with the search for lower states, in our DFT code (180 atoms): 40 s on one H200."]}